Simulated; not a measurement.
{"formula": "CaY2ZrO6", "space_group": "R3", "property": "point defect", "of": {"defect": "N on O's site", "site": ["O", "9b", 0.01, 0.3697, 0.7807]}, "method": {"name": "HSE06 supercell at one k-point, with the atoms held where r²SCAN left them after a search in PBEsol, and corrected for its size", "program": "VASP 6.6.1, with our DFT code for the band gap and the permittivities, and pydefect 0.10.1 for the correction"}, "notes": ["The remaining notes are on the crystal's structure and ground state.", "The gap in r²SCAN is typically 20 to 30% too narrow, by our tests."], "caution": "Some of these results are doubtful; see the notes after them.", "values": {"host_band_gap_eV": 6.23, "stable_charges": null, "transition_levels": [{"charges": "+3/+2", "above_valence_band_eV": 1.48, "below_conduction_band_eV": 4.75}, {"charges": "+2/0", "above_valence_band_eV": null, "below_conduction_band_eV": null}, {"charges": "0/-1", "above_valence_band_eV": 2.36, "below_conduction_band_eV": 3.87}]}, "structure": {"cell": {"a": 5.707, "c": 14.949}, "sites": [["Ca", "3a", 0, 0, 0], ["Y", "3a", 0, 0, 0.2188], ["Y", "3a", 0, 0, 0.7207], ["Zr", "3a", 0, 0, 0.5086], ["O", "9b", 0.01, 0.3697, 0.7807], ["O", "9b", 0.0586, 0.6748, 0.2741]], "relaxed_in": "r²SCAN", "starting_structure": "a calculated one from the Alexandria database"}, "ground_state": {"method": "r²SCAN", "program": "our DFT code", "energy_above_hull_meV_per_atom": 43, "magnetic_order": "none"}, "notes_on_the_results": {"notes": ["Charges from +3 to −1 were calculated, in a supercell of 60 atoms whose images lie 10.0 Å apart. There, at one mean-value k-point, away from Γ, VASP relaxed 21 defect structures with PBEsol, and then, with r²SCAN, the best at each charge that the defect held. A relaxation stops, often at its first step in the second functional, once it is predicted to gain under 4 meV more in the first or 8 meV in the second, and that gain is counted. One that runs out of steps may have up to 50 meV left. The size correction (after Kumagai and Oba) uses a static permittivity of 14.8 to 15.3 by axis. Of two sites it is on the one that is lowest at a charge of −1, by 0.30 eV in PBEsol. Its other charges were started only there, and on another site its levels may differ.", "VASP then ran HSE06 on five of the defect's structures and on the perfect cell, with the atoms held. Those are the states that were stable in r²SCAN or might become so, and the hybrid hasn't tested any other charge. The valence-band top is the perfect cell's highest level, moved by r²SCAN's step from its k-point to the true top, and the gap of 6.2 eV is HSE06's by our DFT code.", "The study in r²SCAN has these doubts. The closed shell at a charge of +1 came out unstable beside a stable open one, from whose structure it wasn't started. So a lower form or spin of it may have been missed, and its energy and levels aren't settled. The hybrid ran only on its structures, so a level beside a charge of +1 isn't settled here either.", "As the Fermi level rises through the gap, the defect's charge seems to go from +3 to +2, then 0, then −1. (+3/+2) lies 1.48 eV above the valence-band top and 4.75 eV below the conduction-band bottom. (+2/0) isn't settled, and came out 1.90 eV above the valence-band top and 4.33 eV below the conduction-band bottom. It takes more than one electron at once (negative U), and there the charge +1 lies 0.24 eV higher. (0/−1) lies 2.36 eV above the valence-band top and 3.87 eV below the conduction-band bottom.", "Counting from the valence-band top, the study from r²SCAN's energies, in the same gap, has (+3/+2) at 1.32 eV; (+2/0) at 1.79 eV; (0/−1) at 2.34 eV. Not all of that study's levels are settled.", "At a charge of −1, it has 1 Zr at 2.01 Å, 2 Y at 2.24 to 2.32 Å and 1 Ca at 2.42 Å, where O had 1 Zr at 2.08 Å, 2 Y at 2.27 to 2.37 Å and 1 Ca at 2.46 Å. At a charge of 0, with one unpaired electron and 80% of the atoms' spin on one N, it has 1 Zr at 2.15 Å, 2 Y at 2.32 to 2.40 Å and 1 Ca at 2.47 Å, where O had 1 Zr at 2.08 Å, 2 Y at 2.27 to 2.37 Å and 1 Ca at 2.46 Å. At a charge of +2, with one unpaired electron and 63% of the atoms' spin on one N, it has 1 O at 1.38 Å and 1 Ca at 2.44 Å, where O had 1 Zr at 2.08 Å, 2 Y at 2.27 to 2.37 Å and 1 Ca at 2.46 Å (of which 2 Y are now 2.56 to 2.89 Å away and 1 Zr is now 2.31 Å away), and lies 0.8 Å off the site, and one O atom has moved 1.2 Å towards the defect's site. At a charge of +3, it has 2 O at 1.45 to 1.48 Å and 1 Ca at 2.66 Å, where O had 1 Zr at 2.08 Å, 2 Y at 2.27 to 2.37 Å and 1 Ca at 2.46 Å (of which 2 Y are now 2.50 to 3.72 Å away and 1 Zr is now 2.39 Å away), and lies 1.3 Å off the site, and 2 O atoms have moved 0.8 to 1.0 Å towards the defect's site.", "No charge more positive than +3 was calculated, though it may reach one, so a level may be missing. Only the nearest neighbours are listed, so longer bonds may be left out.", "HSE06 often makes so wide a gap too narrow, by a few tenths of an eV or, in the widest, by over 2 eV, so levels may lie further from one edge or both than is given, and one just inside the true gap may be missed."], "on_the_method": {"known_error": "Only two deep acceptors' levels were checked, which were 0.06 and 0.13 eV deeper than measured."}}, "run_times": {"this_property": ["Our DFT code, r²SCAN single point (10 atoms, 4×4×4 k-mesh): 6 s on 4 vCPUs (AMD EPYC).", "Our DFT code, HSE06 single point with band energies (10 atoms, 50 k-points, bands at 6 k-points): 74 s on 16 vCPUs (AMD EPYC).", "Our DFT code, r²SCAN single point with band energies (10 atoms, 5×5×5 k-mesh, bands at 4 k-points): 5 s on 4 vCPUs (AMD EPYC).", "Our DFT code, r²SCAN DFPT Γ-point phonons, permittivity and Born charges with their ground state (10 atoms, 4×4×4 k-mesh, further k-points of its own for the field's response): 19 s on 16 vCPUs (AMD EPYC).", "pydefect, finite-size charge corrections, 27 runs: 2 to 3 s each on 4 vCPUs, summing to 57 s.", "Its runs, timed or not, include those on the perfect crystal, and the semilocal search for the defect's structures."]}}